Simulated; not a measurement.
{"series": "Mg on Ga in GaSb", "what_changes": "the dopant's concentration, and with it the shape of its ordered array", "about": "These values are gathered from the members' own records, and the series may have further members that aren't given here. A pair of members is compared in the methods that have both. The methods disagree on it if two put it in opposite orders, each by more than any stated margin, and it's otherwise too close to tell if one is within that margin. Signs are counted likewise. A percentage is null where the mean size is within the margin. Agreement between methods doesn't show that they're right.", "quantities": [{"quantity": "free electrons for each dopant, with holes negative", "methods_and_checks": ["Plane-wave PAW calculations in VASP 6.6.1 (our patched build) of ordered supercells with the undoped lattice, on r²SCAN's structures (with rVV10 in a layered host), with no spin–orbit coupling. Our own script unfolds their bands onto the host's."], "members": [{"member": "1.56% of the Ga sites (2.7×10²⁰ cm⁻³)", "r²SCAN": -1.0, "TASK": -1.0, "LAK": -1.0}, {"member": "3.12% of the Ga sites (5.5×10²⁰ cm⁻³)", "r²SCAN": -1.0, "TASK": -1.0, "LAK": -1.0}, {"member": "6.25% of the Ga sites (1.1×10²¹ cm⁻³)", "HSE06": -1.0, "r²SCAN": -1.0, "TASK": -1.0, "LAK": -1.0}], "agreement": {"margin": 0.15, "all methods": {"on_each_member's_sign": {"agree": 3, "disagree": 0}, "on_each_pair's_order": {"agree": 0, "disagree": 0, "too_close_to_tell": 3}}, "TASK against r²SCAN": {"on_each_member's_sign": {"agree": 3, "disagree": 0}, "on_each_pair's_order": {"agree": 0, "disagree": 0, "too_close_to_tell": 3}, "mean_difference": 0.0, "mean_absolute_difference_as_percent_of_the_mean_size": 0.0, "mean_absolute_difference_in_changes_between_members_as_percent_of_their_mean_size": null}, "LAK against r²SCAN": {"on_each_member's_sign": {"agree": 3, "disagree": 0}, "on_each_pair's_order": {"agree": 0, "disagree": 0, "too_close_to_tell": 3}, "mean_difference": 0.0, "mean_absolute_difference_as_percent_of_the_mean_size": 0.0, "mean_absolute_difference_in_changes_between_members_as_percent_of_their_mean_size": null}}}, {"quantity": "the change in the gap between the host's band edges, at the undoped lattice, in eV", "methods_and_checks": ["Plane-wave PAW calculations in VASP 6.6.1 (our patched build) of ordered supercells with the undoped lattice, on r²SCAN's structures (with rVV10 in a layered host), with no spin–orbit coupling. Our own script unfolds their bands onto the host's. None of these functionals has the carriers' dynamical screening, which narrows a real doped crystal's gap, and only the hybrid has part of their exchange. The gap's narrowing by carriers missed our check: for Si in β-Ga₂O₃ and Zn in GaAs, HSE06 gave only about 12% of that inferred from measurements, and the meta-GGAs about 5%. For 11 isovalent dopants in tetrahedral hosts and In₂O₃, HSE06's change of gap, with the lattice free, always had the measured sign, and a median error of 0.02 eV, or 18% (15 to 34% in the meta-GGAs). It missed our check on the differences between one host's dopants. The array's shape matters. For 147 dopants in two shapes of cell, scaled to one concentration, r²SCAN's change of gap differed by a median of 0.012 eV (28% of it), and for one in ten by over 0.04 eV, or more than its own size. The edges are the host's own, at Γ and at Γ, and each is the mean of any states that the dopant splits, at one k-point of the cell. Its own states, a split-off one or another valley may lie further into the gap."], "members": [{"member": "1.56% of the Ga sites (2.7×10²⁰ cm⁻³)", "r²SCAN": 0.003, "TASK": -0.003, "LAK": -0.003}, {"member": "3.12% of the Ga sites (5.5×10²⁰ cm⁻³)", "r²SCAN": 0.024, "TASK": 0.034, "LAK": 0.011}, {"member": "6.25% of the Ga sites (1.1×10²¹ cm⁻³)", "HSE06": 0.048, "r²SCAN": 0.074, "TASK": 0.094, "LAK": 0.054}], "agreement": {"margin": 0.01, "all methods": {"on_each_member's_sign": {"agree": 2, "disagree": 0, "too_close_to_tell": 1}, "on_each_pair's_order": {"agree": 3, "disagree": 0}}, "TASK against r²SCAN": {"on_each_member's_sign": {"agree": 2, "disagree": 0, "too_close_to_tell": 1}, "on_each_pair's_order": {"agree": 3, "disagree": 0}, "mean_difference": 0.008, "mean_absolute_difference_as_percent_of_the_mean_size": 35.6, "mean_absolute_difference_in_changes_between_members_as_percent_of_their_mean_size": 36.6}, "LAK against r²SCAN": {"on_each_member's_sign": {"agree": 2, "disagree": 0, "too_close_to_tell": 1}, "on_each_pair's_order": {"agree": 3, "disagree": 0}, "mean_difference": -0.013, "mean_absolute_difference_as_percent_of_the_mean_size": 38.6, "mean_absolute_difference_in_changes_between_members_as_percent_of_their_mean_size": 19.7}}}, {"quantity": "the change in the gap once the lattice is free, in eV", "methods_and_checks": ["Plane-wave PAW calculations in VASP 6.6.1 (our patched build) of ordered supercells with the undoped lattice, on r²SCAN's structures (with rVV10 in a layered host), with no spin–orbit coupling. Our own script unfolds their bands onto the host's. None of these functionals has the carriers' dynamical screening, which narrows a real doped crystal's gap, and only the hybrid has part of their exchange. The gap's narrowing by carriers missed our check: for Si in β-Ga₂O₃ and Zn in GaAs, HSE06 gave only about 12% of that inferred from measurements, and the meta-GGAs about 5%. For 11 isovalent dopants in tetrahedral hosts and In₂O₃, HSE06's change of gap, with the lattice free, always had the measured sign, and a median error of 0.02 eV, or 18% (15 to 34% in the meta-GGAs). It missed our check on the differences between one host's dopants. The array's shape matters. For 147 dopants in two shapes of cell, scaled to one concentration, r²SCAN's change of gap differed by a median of 0.012 eV (28% of it), and for one in ten by over 0.04 eV, or more than its own size. The edges are the host's own, at Γ and at Γ, and each is the mean of any states that the dopant splits, at one k-point of the cell. Its own states, a split-off one or another valley may lie further into the gap. To that is added the undoped host's change of gap, in r²SCAN, under the strain that would free the doped cell."], "members": [{"member": "1.56% of the Ga sites (2.7×10²⁰ cm⁻³)", "r²SCAN": -0.013, "TASK": -0.02, "LAK": -0.019}, {"member": "3.12% of the Ga sites (5.5×10²⁰ cm⁻³)", "r²SCAN": -0.009, "TASK": 0.002, "LAK": -0.022}, {"member": "6.25% of the Ga sites (1.1×10²¹ cm⁻³)", "HSE06": -0.017, "r²SCAN": 0.009, "TASK": 0.029, "LAK": -0.011}], "agreement": {"margin": 0.01, "all methods": {"on_each_member's_sign": {"agree": 1, "disagree": 1, "too_close_to_tell": 1}, "on_each_pair's_order": {"agree": 1, "disagree": 0, "too_close_to_tell": 2}}, "TASK against r²SCAN": {"on_each_member's_sign": {"agree": 1, "disagree": 0, "too_close_to_tell": 2}, "on_each_pair's_order": {"agree": 2, "disagree": 0, "too_close_to_tell": 1}, "mean_difference": 0.008, "mean_absolute_difference_as_percent_of_the_mean_size": 122.6, "mean_absolute_difference_in_changes_between_members_as_percent_of_their_mean_size": 122.7}, "LAK against r²SCAN": {"on_each_member's_sign": {"agree": 1, "disagree": 0, "too_close_to_tell": 2}, "on_each_pair's_order": {"agree": 1, "disagree": 0, "too_close_to_tell": 2}, "mean_difference": -0.013, "mean_absolute_difference_as_percent_of_the_mean_size": 125.8, "mean_absolute_difference_in_changes_between_members_as_percent_of_their_mean_size": 63.6}}}, {"quantity": "the Fermi level's depth into the valence band, in eV", "methods_and_checks": ["Plane-wave PAW calculations in VASP 6.6.1 (our patched build) of ordered supercells with the undoped lattice, on r²SCAN's structures (with rVV10 in a layered host), with no spin–orbit coupling. Our own script unfolds their bands onto the host's. The rise of the absorption edge, or of the Fermi level over the valence edge, missed our check: for 10 donors in oxides and GaN, HSE06's was always above the measured one, by a median of 0.24 eV, or 82%, and the meta-GGAs' by 0.23 to 0.29 eV. It had the right order in 39 of the 41 pairs of one lab's samples that differ by over 0.05 eV. Between two shapes of cell, for 120 donors and acceptors in r²SCAN, the dopant's effect on the Fermi level differed by a median of 0.006 eV (2% of its depth), and for one in ten by over 0.04 eV (9%). Its effect on the mass differed by under 4% of the mass for nine in ten."], "members": [{"member": "1.56% of the Ga sites (2.7×10²⁰ cm⁻³)", "r²SCAN": 0.158, "TASK": 0.17, "LAK": 0.159}, {"member": "3.12% of the Ga sites (5.5×10²⁰ cm⁻³)", "r²SCAN": 0.241, "TASK": 0.258, "LAK": 0.243}, {"member": "6.25% of the Ga sites (1.1×10²¹ cm⁻³)", "HSE06": 0.359, "r²SCAN": 0.355, "TASK": 0.379, "LAK": 0.357}], "agreement": {"margin": 0.03, "all methods": {"on_each_member's_sign": {"agree": 3, "disagree": 0}, "on_each_pair's_order": {"agree": 3, "disagree": 0}}, "TASK against r²SCAN": {"on_each_member's_sign": {"agree": 3, "disagree": 0}, "on_each_pair's_order": {"agree": 3, "disagree": 0}, "mean_difference": 0.0177, "mean_absolute_difference_as_percent_of_the_mean_size": 7.0, "mean_absolute_difference_in_changes_between_members_as_percent_of_their_mean_size": 6.1}, "LAK against r²SCAN": {"on_each_member's_sign": {"agree": 3, "disagree": 0}, "on_each_pair's_order": {"agree": 3, "disagree": 0}, "mean_difference": 0.00167, "mean_absolute_difference_as_percent_of_the_mean_size": 0.7, "mean_absolute_difference_in_changes_between_members_as_percent_of_their_mean_size": 0.5}}}, {"quantity": "the holes' optical mass, in free electron masses", "methods_and_checks": ["Plane-wave PAW calculations in VASP 6.6.1 (our patched build) of ordered supercells with the undoped lattice, on r²SCAN's structures (with rVV10 in a layered host), with no spin–orbit coupling. Our own script unfolds their bands onto the host's. The masses missed our check against measured plasma energies: for 10 pairs of host and dopant, HSE06's median error was 32%, and the meta-GGAs' 19 to 34%. In HSE06, Mo in In₂O₃ got no mass, and counts as a miss. P in Ge was within 1%, Sn in In₂O₃ about 10% too light, C in GaAs 45% too heavy, and Nb in SrTiO₃ 65% too light. Two labs' masses for Al in ZnO themselves differ by a factor of 1.8. Between two shapes of cell, for 120 donors and acceptors in r²SCAN, the dopant's effect on the Fermi level differed by a median of 0.006 eV (2% of its depth), and for one in ten by over 0.04 eV (9%). Its effect on the mass differed by under 4% of the mass for nine in ten."], "members": [{"member": "1.56% of the Ga sites (2.7×10²⁰ cm⁻³)", "r²SCAN": 0.304, "TASK": 0.294, "LAK": 0.311}, {"member": "3.12% of the Ga sites (5.5×10²⁰ cm⁻³)", "r²SCAN": 0.324, "TASK": 0.312, "LAK": 0.329}, {"member": "6.25% of the Ga sites (1.1×10²¹ cm⁻³)", "HSE06": 0.361, "r²SCAN": 0.364, "TASK": 0.353, "LAK": 0.37}], "agreement": {"margin": 0.03, "all methods": {"on_each_member's_sign": {"agree": 3, "disagree": 0}, "on_each_pair's_order": {"agree": 2, "disagree": 0, "too_close_to_tell": 1}}, "TASK against r²SCAN": {"on_each_member's_sign": {"agree": 3, "disagree": 0}, "on_each_pair's_order": {"agree": 2, "disagree": 0, "too_close_to_tell": 1}, "mean_difference": -0.011, "mean_absolute_difference_as_percent_of_the_mean_size": 3.3, "mean_absolute_difference_in_changes_between_members_as_percent_of_their_mean_size": 3.3}, "LAK against r²SCAN": {"on_each_member's_sign": {"agree": 3, "disagree": 0}, "on_each_pair's_order": {"agree": 2, "disagree": 0, "too_close_to_tell": 1}, "mean_difference": 0.006, "mean_absolute_difference_as_percent_of_the_mean_size": 1.8, "mean_absolute_difference_in_changes_between_members_as_percent_of_their_mean_size": 3.3}}}, {"quantity": "the holes' optical mass over that of the undoped host's rigid bands with as many, less one, in %", "methods_and_checks": ["Plane-wave PAW calculations in VASP 6.6.1 (our patched build) of ordered supercells with the undoped lattice, on r²SCAN's structures (with rVV10 in a layered host), with no spin–orbit coupling. Our own script unfolds their bands onto the host's. Between two shapes of cell, for 120 donors and acceptors in r²SCAN, the dopant's effect on the Fermi level differed by a median of 0.006 eV (2% of its depth), and for one in ten by over 0.04 eV (9%). Its effect on the mass differed by under 4% of the mass for nine in ten."], "members": [{"member": "1.56% of the Ga sites (2.7×10²⁰ cm⁻³)", "r²SCAN": 3.0, "TASK": 3.0, "LAK": 3.0}, {"member": "3.12% of the Ga sites (5.5×10²⁰ cm⁻³)", "r²SCAN": 4.0, "TASK": 4.0, "LAK": 3.0}, {"member": "6.25% of the Ga sites (1.1×10²¹ cm⁻³)", "HSE06": 5.0, "r²SCAN": 6.0, "TASK": 7.0, "LAK": 6.0}], "agreement": {"margin": 8.0, "all methods": {"on_each_member's_sign": {"agree": 0, "disagree": 0, "too_close_to_tell": 3}, "on_each_pair's_order": {"agree": 0, "disagree": 0, "too_close_to_tell": 3}}, "TASK against r²SCAN": {"on_each_member's_sign": {"agree": 0, "disagree": 0, "too_close_to_tell": 3}, "on_each_pair's_order": {"agree": 0, "disagree": 0, "too_close_to_tell": 3}, "mean_difference": 0.333, "mean_absolute_difference_as_percent_of_the_mean_size": null, "mean_absolute_difference_in_changes_between_members_as_percent_of_their_mean_size": null}, "LAK against r²SCAN": {"on_each_member's_sign": {"agree": 0, "disagree": 0, "too_close_to_tell": 3}, "on_each_pair's_order": {"agree": 0, "disagree": 0, "too_close_to_tell": 3}, "mean_difference": -0.333, "mean_absolute_difference_as_percent_of_the_mean_size": null, "mean_absolute_difference_in_changes_between_members_as_percent_of_their_mean_size": null}}}, {"quantity": "the rise of the vertical absorption edge with holes, at the undoped lattice, in eV", "methods_and_checks": ["Plane-wave PAW calculations in VASP 6.6.1 (our patched build) of ordered supercells with the undoped lattice, on r²SCAN's structures (with rVV10 in a layered host), with no spin–orbit coupling. Our own script unfolds their bands onto the host's. None of these functionals has the carriers' dynamical screening, which narrows a real doped crystal's gap, and only the hybrid has part of their exchange. The rise of the absorption edge, or of the Fermi level over the valence edge, missed our check: for 10 donors in oxides and GaN, HSE06's was always above the measured one, by a median of 0.24 eV, or 82%, and the meta-GGAs' by 0.23 to 0.29 eV. It had the right order in 39 of the 41 pairs of one lab's samples that differ by over 0.05 eV."], "members": [{"member": "1.56% of the Ga sites (2.7×10²⁰ cm⁻³)", "r²SCAN": 0.298, "TASK": 0.3, "LAK": 0.286}, {"member": "3.12% of the Ga sites (5.5×10²⁰ cm⁻³)", "r²SCAN": 0.472, "TASK": 0.496, "LAK": 0.452}, {"member": "6.25% of the Ga sites (1.1×10²¹ cm⁻³)", "HSE06": 0.701, "r²SCAN": 0.734, "TASK": 0.77, "LAK": 0.702}], "agreement": {"margin": 0.03, "all methods": {"on_each_member's_sign": {"agree": 3, "disagree": 0}, "on_each_pair's_order": {"agree": 3, "disagree": 0}}, "TASK against r²SCAN": {"on_each_member's_sign": {"agree": 3, "disagree": 0}, "on_each_pair's_order": {"agree": 3, "disagree": 0}, "mean_difference": 0.0207, "mean_absolute_difference_as_percent_of_the_mean_size": 4.1, "mean_absolute_difference_in_changes_between_members_as_percent_of_their_mean_size": 7.8}, "LAK against r²SCAN": {"on_each_member's_sign": {"agree": 3, "disagree": 0}, "on_each_pair's_order": {"agree": 3, "disagree": 0}, "mean_difference": -0.0213, "mean_absolute_difference_as_percent_of_the_mean_size": 4.3, "mean_absolute_difference_in_changes_between_members_as_percent_of_their_mean_size": 4.6}}}, {"quantity": "the lattice's mean linear strain over the dopants' density, in Å³", "methods_and_checks": ["r²SCAN in VASP 6.6.1 (our patched build): the stress of an ordered supercell, relaxed at the undoped lattice, over the host's stiffness. Against measured lattices, for 17 dopants in Si, Ge, diamond, GaAs, GaSb and two oxides, the median error in the strain over the dopants' density was 0.25 Å³, or 9%, with every sign right, which passed our check. In those oxides, Nb's in SrTiO₃ was 1% too large, and Sn's in In₂O₃ 37% too small. It has no layered host."], "members": [{"member": "1.56% of the Ga sites (2.7×10²⁰ cm⁻³)", "r²SCAN": 2.56}, {"member": "3.12% of the Ga sites (5.5×10²⁰ cm⁻³)", "r²SCAN": 2.59}, {"member": "6.25% of the Ga sites (1.1×10²¹ cm⁻³)", "r²SCAN": 2.59}]}]}